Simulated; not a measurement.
{"series": "The ions of RuCl₃₋ₙ(NH2)ₙ, in the gas", "what_changes": "the number of Cl ligands that NH2 replaces, n", "about": "These values are gathered from the members' own records, and the series may have further members that aren't given here. A pair of members is compared in the methods that have both. The methods disagree on it if two put it in opposite orders, each by more than any stated margin, and it's otherwise too close to tell if one is within that margin. Signs are counted likewise. A percentage is null where the mean size is within the margin. Agreement between methods doesn't show that they're right.", "quantities": [{"quantity": "the vertical ionisation energy, in eV", "methods_and_checks": ["Single points in PySCF, in a triple-zeta basis with diffuse functions (quadruple zeta for CCSD(T)), on ωB97X-D3(BJ) structures, with a shared spin–orbit shift and, unless the value is vertical, zero-point energy. A member may never have been made. The check that follows covers only the members that are marked as within it. On 24 measured vertical ionisation energies of transition metals' compounds (d⁰ and d¹⁰ halides and oxides, metallocenes and two carbonyls), ωB97M-V is off by a mean of 0.22 eV (2.3%), which passes the limit of 5% that was set beforehand, as do its trends."], "members": [{"member": "RuCl3", "ωB97M-V": 9.9, "PBE0-D3(BJ)": 9.58, "r²SCAN-D4": 9.35, "B2GP-PLYP-D3(BJ)": 9.52, "CCSD(T)": 9.67}, {"member": "RuCl2(NH2)", "note": "In the reference determinant of B2GP-PLYP-D3(BJ), RuCl2(NH2)⁺ at the neutral's structure is a mixture of spins (⟨S²⟩ is 2.34, against 2.00 for a pure triplet), which makes B2GP-PLYP-D3(BJ) less sure.", "ωB97M-V": 8.87, "PBE0-D3(BJ)": 8.59, "r²SCAN-D4": 8.32, "B2GP-PLYP-D3(BJ)": 8.86, "CCSD(T)": 8.66}, {"member": "Ru(NH2)3", "ωB97M-V": 8.01, "PBE0-D3(BJ)": 7.76, "r²SCAN-D4": 7.58, "B2GP-PLYP-D3(BJ)": 7.76, "CCSD(T)": 7.83}], "agreement": {"margin": 0.05, "all methods": {"on_each_member's_sign": {"agree": 3, "disagree": 0}, "on_each_pair's_order": {"agree": 3, "disagree": 0}}, "PBE0-D3(BJ) against ωB97M-V": {"on_each_member's_sign": {"agree": 3, "disagree": 0}, "on_each_pair's_order": {"agree": 3, "disagree": 0}, "mean_difference": -0.283, "mean_absolute_difference_as_percent_of_the_mean_size": 3.2, "mean_absolute_difference_in_changes_between_members_as_percent_of_their_mean_size": 3.7}, "r²SCAN-D4 against ωB97M-V": {"on_each_member's_sign": {"agree": 3, "disagree": 0}, "on_each_pair's_order": {"agree": 3, "disagree": 0}, "mean_difference": -0.51, "mean_absolute_difference_as_percent_of_the_mean_size": 5.7, "mean_absolute_difference_in_changes_between_members_as_percent_of_their_mean_size": 6.3}, "B2GP-PLYP-D3(BJ) against ωB97M-V": {"on_each_member's_sign": {"agree": 3, "disagree": 0}, "on_each_pair's_order": {"agree": 3, "disagree": 0}, "mean_difference": -0.213, "mean_absolute_difference_as_percent_of_the_mean_size": 2.4, "mean_absolute_difference_in_changes_between_members_as_percent_of_their_mean_size": 19.6}, "CCSD(T) against ωB97M-V": {"on_each_member's_sign": {"agree": 3, "disagree": 0}, "on_each_pair's_order": {"agree": 3, "disagree": 0}, "mean_difference": -0.207, "mean_absolute_difference_as_percent_of_the_mean_size": 2.3, "mean_absolute_difference_in_changes_between_members_as_percent_of_their_mean_size": 2.6}}}, {"quantity": "the adiabatic ionisation energy, in eV", "methods_and_checks": ["Single points in PySCF, in a triple-zeta basis with diffuse functions (quadruple zeta for CCSD(T)), on ωB97X-D3(BJ) structures, with a shared spin–orbit shift and, unless the value is vertical, zero-point energy. A member may never have been made. Each ion has the lowest form that any start reached. Other isomers weren't searched for, and may lie lower. The check that follows covers only the members that are marked as within it. On 23 measured adiabatic ionisation energies of transition metals' compounds (small oxides, carbonyls, Cp compounds and three monofluorides), ωB97M-V is off by a mean of 0.22 eV (2.9%), which passes the limit of 5% that was set beforehand, as do its trends."], "members": [{"member": "RuCl3", "ωB97M-V": 9.7, "PBE0-D3(BJ)": 9.48, "r²SCAN-D4": 9.25, "B2GP-PLYP-D3(BJ)": 9.3, "CCSD(T)": 9.51}, {"member": "RuCl2(NH2)", "note": "In the reference determinant of B2GP-PLYP-D3(BJ), RuCl2(NH2)⁺ is a mixture of spins (⟨S²⟩ is 2.30, against 2.00 for a pure triplet), which makes B2GP-PLYP-D3(BJ) less sure.", "ωB97M-V": 8.76, "PBE0-D3(BJ)": 8.48, "r²SCAN-D4": 8.24, "B2GP-PLYP-D3(BJ)": 8.72, "CCSD(T)": 8.58}, {"member": "Ru(NH2)3", "note": "The methods disagree on the spin of Ru(NH2)3⁺: the triplet is lower in PBE0-D3(BJ) and r²SCAN-D4, by up to 0.06 eV. The relaxed Ru(NH2)3⁺ is taken as the singlet in every method.", "ωB97M-V": 7.64, "PBE0-D3(BJ)": 7.56, "r²SCAN-D4": 7.37, "B2GP-PLYP-D3(BJ)": 7.33, "CCSD(T)": 7.41}], "agreement": {"margin": 0.05, "all methods": {"on_each_member's_sign": {"agree": 3, "disagree": 0}, "on_each_pair's_order": {"agree": 3, "disagree": 0}}, "PBE0-D3(BJ) against ωB97M-V": {"on_each_member's_sign": {"agree": 3, "disagree": 0}, "on_each_pair's_order": {"agree": 3, "disagree": 0}, "mean_difference": -0.193, "mean_absolute_difference_as_percent_of_the_mean_size": 2.2, "mean_absolute_difference_in_changes_between_members_as_percent_of_their_mean_size": 9.7}, "r²SCAN-D4 against ωB97M-V": {"on_each_member's_sign": {"agree": 3, "disagree": 0}, "on_each_pair's_order": {"agree": 3, "disagree": 0}, "mean_difference": -0.413, "mean_absolute_difference_as_percent_of_the_mean_size": 4.8, "mean_absolute_difference_in_changes_between_members_as_percent_of_their_mean_size": 12.1}, "B2GP-PLYP-D3(BJ) against ωB97M-V": {"on_each_member's_sign": {"agree": 3, "disagree": 0}, "on_each_pair's_order": {"agree": 3, "disagree": 0}, "mean_difference": -0.25, "mean_absolute_difference_as_percent_of_the_mean_size": 2.9, "mean_absolute_difference_in_changes_between_members_as_percent_of_their_mean_size": 17.5}, "CCSD(T) against ωB97M-V": {"on_each_member's_sign": {"agree": 3, "disagree": 0}, "on_each_pair's_order": {"agree": 3, "disagree": 0}, "mean_difference": -0.2, "mean_absolute_difference_as_percent_of_the_mean_size": 2.3, "mean_absolute_difference_in_changes_between_members_as_percent_of_their_mean_size": 2.4}}}, {"quantity": "the adiabatic electron affinity, in eV", "methods_and_checks": ["Single points in PySCF, in a triple-zeta basis with diffuse functions (quadruple zeta for CCSD(T)), on ωB97X-D3(BJ) structures, with a shared spin–orbit shift and, unless the value is vertical, zero-point energy. A member may never have been made. Each ion has the lowest form that any start reached. Other isomers weren't searched for, and may lie lower. The check that follows covers only the members that are marked as within it. On 36 measured adiabatic electron affinities of transition metals' compounds (mostly oxides and carbonyls, with only two halides), ωB97M-V is off by a mean of 0.20 eV (9.8%), which passes the limit of 12% that was set beforehand, as do its trends."], "members": [{"member": "RuCl3", "ωB97M-V": 3.87, "PBE0-D3(BJ)": 3.59, "r²SCAN-D4": 3.38, "B2GP-PLYP-D3(BJ)": 3.66, "CCSD(T)": 3.82}, {"member": "RuCl2(NH2)", "ωB97M-V": 2.66, "PBE0-D3(BJ)": 2.43, "r²SCAN-D4": 2.35, "B2GP-PLYP-D3(BJ)": 2.44, "CCSD(T)": 2.56}, {"member": "Ru(NH2)3", "ωB97M-V": 0.65, "PBE0-D3(BJ)": 0.57, "r²SCAN-D4": 0.61, "B2GP-PLYP-D3(BJ)": 0.83, "CCSD(T)": 0.89}], "agreement": {"margin": 0.05, "all methods": {"on_each_member's_sign": {"agree": 3, "disagree": 0}, "on_each_pair's_order": {"agree": 3, "disagree": 0}}, "PBE0-D3(BJ) against ωB97M-V": {"on_each_member's_sign": {"agree": 3, "disagree": 0}, "on_each_pair's_order": {"agree": 3, "disagree": 0}, "mean_difference": -0.197, "mean_absolute_difference_as_percent_of_the_mean_size": 8.2, "mean_absolute_difference_in_changes_between_members_as_percent_of_their_mean_size": 6.2}, "r²SCAN-D4 against ωB97M-V": {"on_each_member's_sign": {"agree": 3, "disagree": 0}, "on_each_pair's_order": {"agree": 3, "disagree": 0}, "mean_difference": -0.28, "mean_absolute_difference_as_percent_of_the_mean_size": 11.7, "mean_absolute_difference_in_changes_between_members_as_percent_of_their_mean_size": 14.0}, "B2GP-PLYP-D3(BJ) against ωB97M-V": {"on_each_member's_sign": {"agree": 3, "disagree": 0}, "on_each_pair's_order": {"agree": 3, "disagree": 0}, "mean_difference": -0.0833, "mean_absolute_difference_as_percent_of_the_mean_size": 8.5, "mean_absolute_difference_in_changes_between_members_as_percent_of_their_mean_size": 12.4}, "CCSD(T) against ωB97M-V": {"on_each_member's_sign": {"agree": 3, "disagree": 0}, "on_each_pair's_order": {"agree": 3, "disagree": 0}, "mean_difference": 0.03, "mean_absolute_difference_as_percent_of_the_mean_size": 5.4, "mean_absolute_difference_in_changes_between_members_as_percent_of_their_mean_size": 10.6}}}, {"quantity": "the peak of the total cross section for ionisation by electrons, in Å²", "methods_and_checks": ["The binary-encounter-Bethe (BEB) model, on PySCF's Hartree–Fock orbitals with its threshold moved to DFT's ionisation energy, or on G₀W₀'s levels from ωB97X-D3(BJ). Both have core potentials beyond Ne. On 1 measured peak cross section of a transition metal's compound, BEB on Hartree–Fock's levels is off by 0.30 Å² (2.0%), but that is too few to judge."], "members": [{"member": "RuCl3", "BEB on Hartree–Fock's levels": 12.9, "BEB on G₀W₀'s levels": 15.4}, {"member": "RuCl2(NH2)", "BEB on Hartree–Fock's levels": 13.2, "BEB on G₀W₀'s levels": 15.9}, {"member": "Ru(NH2)3", "BEB on Hartree–Fock's levels": 13.7, "BEB on G₀W₀'s levels": 16.5}], "agreement": {"BEB on G₀W₀'s levels against BEB on Hartree–Fock's levels": {"on_each_member's_sign": {"agree": 3, "disagree": 0}, "on_each_pair's_order": {"agree": 3, "disagree": 0}, "mean_difference": 2.67, "mean_absolute_difference_as_percent_of_the_mean_size": 20.1, "mean_absolute_difference_in_changes_between_members_as_percent_of_their_mean_size": 37.5}}}, {"quantity": "the mean static electronic polarisability, in Å³", "methods_and_checks": ["ωB97M-V without its VV10 term, in PySCF, with all electrons in x2c-TZVPPall and diffuse functions. The polarisability is the electronic part alone, from the dipole in small static fields. The check that follows covers only the members that are marked as within it. On 16 measured polarisabilities (of hydrides, halides, three metallocenes and OsO4), ωB97M-V is off by a mean of 0.31 Å³ (3.6%), which passes the limit of 6% that was set beforehand, as do its trends."], "members": [{"member": "RuCl3", "ωB97M-V": 12.8}, {"member": "RuCl2(NH2)", "ωB97M-V": 11.7}, {"member": "Ru(NH2)3", "ωB97M-V": 10.5}]}]}